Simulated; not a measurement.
{"formula": "BaP2O6", "space_group": "P2_12_12_1", "property": "lattice thermal conductivity", "of": {"temperature_K": 600}, "method": {"name": "the phonons' Boltzmann equation with three-phonon, four-phonon and isotope scattering, and wave-like tunnelling between branches, on forces from r²SCAN", "program": "The DFT code, phono3py 4.13 and FourPhonon 1.3, with our own scripts for the force constants", "known_error": "In our test of r²SCAN near 300 K on 7 crystals with such strongly damped phonons, it was typically a factor of 1.4 from the measured value, and mostly too low."}, "notes": ["The conductivity is a mean over directions, for the perfect lattice as it is at 0 K, whether or not that survives to this temperature.", "The force constants were fitted to the forces in 70 randomly displaced supercells, with Born charges found by perturbation theory with r²SCAN.", "The strongest bonds set the cubic forces' share, which says little of a loosely held atom.", "The carriers' medians are weighted by the heat that each mode carries, and that of the free path needn't be the product of the other two. These medians follow whichever modes still carry the heat, so more scattering can raise them.", "The carriers' speed along a direction is only its part that way, and the figures that name no direction are of the mean.", "Branches are counted from the lowest at each wavevector.", "The phonons' mesh has 135 wavevectors, and a listed mode's share of the heat is that of all its equivalent wavevectors together. The modes nearest Γ also stand for the longer waves that the mesh misses, so their shares, and those of the lowest frequencies, depend on the mesh. The four-phonon rates are sampled at random, so the lifetime and share of a mode that is scattered mostly that way can be far off.", "Tunnelling between branches is in the conductivity, and is left out of the shares of the heat and of the medians.", "The grains' walls are taken to scatter every phonon. The values by axis within one grain have the bulk crystal's tunnelling.", "An element's sites are numbered in the order in which the structure lists them.", "Wavevectors q are in the reciprocal axes of the conventional cell.", "The remaining notes are on the crystal's structure and ground state.", "The gap in r²SCAN is typically 20 to 30% too narrow, by our tests."], "caution": "Some of these results are doubtful; see the notes after them.", "structure": {"cell": {"a": 4.511, "b": 8.35, "c": 13.434}, "sites": [["Ba", "4a", 0.0107, 0.0554, 0.124], ["P", "4a", 0.0368, 0.3234, 0.6536], ["P", "4a", 0.0412, 0.9711, 0.3952], ["O", "4a", -0.0003, 0.868, 0.7402], ["O", "4a", 0.0249, 0.882, 0.2994], ["O", "4a", 0.0309, 0.66, 0.8829], ["O", "4a", 0.0384, 0.3814, 0.0127], ["O", "4a", 0.1319, 0.6391, 0.1155], ["O", "4a", 0.1342, 0.9558, 0.9154]], "relaxed_in": "r²SCAN", "starting_structure": "a measured one from the Crystallography Open Database"}, "values": {"conductivity_W_per_m_K": 1.1, "conductivity_by_axis_W_per_m_K": {"a": 1.9, "b": 0.75, "c": 0.77}, "isotopically_pure_conductivity_W_per_m_K": 1.2, "conductivity_in_100_nm_grains_W_per_m_K": 1.1, "conductivity_by_axis_within_one_100_nm_grain_W_per_m_K": {"a": 1.8, "b": 0.72, "c": 0.74}, "frequency_below_which_heat_is_carried_in_100_nm_grains_cm-1": {"50%": 100, "90%": 875}, "percent_of_heat_by_the_lowest_three_branches_in_100_nm_grains": 27, "lattice_thermal_diffusivity_mm2_per_s": 0.45, "isochoric_heat_capacity_MJ_per_m3_K": 2.52, "heat_carriers": {"median_free_path_nm": 1.6, "median_speed_km_per_s": 2.0, "median_lifetime_ps": 1.0, "percent_of_heat_capacity_that_carries_half_the_heat": 4.6}, "heat_carriers_along_the_best_direction": {"median_speed_km_per_s": 1.8, "median_lifetime_ps": 0.67, "percent_of_heat_capacity_that_carries_half_the_heat": 6.1}, "heat_carriers_along_the_worst_direction": {"median_speed_km_per_s": 1.8, "median_lifetime_ps": 1.9, "percent_of_heat_capacity_that_carries_half_the_heat": 0.53}, "frequency_below_which_heat_is_carried_cm-1": {"50%": 93, "90%": 866}, "percent_of_heat_by_frequency_cm-1": {"0 to 100": 52, "100 to 200": 5, "200 to 300": 6, "300 to 400": 6, "400 to 500": 5, "500 to 600": 11, "600 to 700": 1, "700 to 800": 3, "800 to 900": 4, "900 to 1000": 4, "over 1000": 3}, "percent_of_heat_by_branch": {"1": 13, "2": 10, "3": 6, "4": 8, "5": 5, "6": 1, "7 to 108": 57}, "modes_that_carry_the_most_heat": [{"branch": 4, "at": "q = (1/9, 0, 0)", "equivalent_wavevectors": 2, "frequency_cm-1": 45, "speed_km_per_s": 4.8, "lifetime_ps": 5.2, "percent_of_heat": 3.6}, {"branch": 2, "at": "q = (1/9, 1/5, 1/3)", "equivalent_wavevectors": 8, "frequency_cm-1": 39, "speed_km_per_s": 2.6, "lifetime_ps": 3.1, "percent_of_heat": 1.9}, {"branch": 5, "at": "q = (0, 1/5, 1/3)", "equivalent_wavevectors": 4, "frequency_cm-1": 48, "speed_km_per_s": 3.6, "lifetime_ps": 2.7, "percent_of_heat": 1.8}, {"branch": 1, "at": "q = (0, 0, 1/3)", "equivalent_wavevectors": 2, "frequency_cm-1": 16, "speed_km_per_s": 1.9, "lifetime_ps": 13, "percent_of_heat": 1.6}, {"branch": 1, "at": "q = (0, 1/5, 0)", "equivalent_wavevectors": 2, "frequency_cm-1": 14, "speed_km_per_s": 2.0, "lifetime_ps": 14, "percent_of_heat": 1.6}, {"branch": 4, "at": "q = (1/9, 1/5, 0)", "equivalent_wavevectors": 4, "frequency_cm-1": 55, "speed_km_per_s": 4.0, "lifetime_ps": 1.7, "percent_of_heat": 1.4}, {"branch": 1, "at": "q = (1/9, 1/5, 1/3)", "equivalent_wavevectors": 8, "frequency_cm-1": 36, "speed_km_per_s": 2.4, "lifetime_ps": 2.6, "percent_of_heat": 1.4}, {"branch": 3, "at": "q = (0, 1/5, 0)", "equivalent_wavevectors": 2, "frequency_cm-1": 35, "speed_km_per_s": 3.9, "lifetime_ps": 3.0, "percent_of_heat": 1.3}], "heat_capacity_weighted_anharmonic_linewidth_percent_of_frequency": 4.7, "that_linewidth_without_four_phonon_scattering_percent": 2.8, "cubic_forces_at_classical_thermal_displacements_percent_of_harmonic": 19, "four_phonon_percent_of_heat_carrying_phonons_scattering": 23, "tunnelling_percent_of_conductivity": 34}, "ground_state": {"method": "r²SCAN", "program": "dft", "energy_above_hull_meV_per_atom": 0, "magnetic_order": "none"}, "notes_on_the_results": {"notes": ["The conductivity would be 25% higher without four-phonon scattering, and 1% lower in the relaxation-time approximation.", "Our own correction for the longest sound waves, which phono3py's mesh samples poorly, gives 7% of the conductivity.", "Tunnelling isn't calculated again for the mean values without four-phonon scattering, with one isotope of each element and in grains, but is held at 0.39 W/(m K).", "By the fitted force constants, the lowest optical mode at Γ is 32 cm⁻¹, with 52% of its kinetic energy on Ba, 31% on O (10% on O2) and 18% on P; and the lowest mode of the waves that double the cell, at q = (0, 0, 1/2), is 24 cm⁻¹, moving the atoms mostly along b, with 51% of its kinetic energy on Ba, 30% on O and 19% on P. Under 40 cm⁻¹ the fit can be off by tens of cm⁻¹, and can hide a weak instability.", "At 600 K its phonons are strongly damped. Heat then also shifts their frequencies, which is left out, and can change the value by a third or more.", "A separate calculation of its harmonic spectrum, by frozen waves, found no imaginary mode at its own wavevectors."]}, "run_times": {"this_property": ["Drawing of randomly displaced supercells: 2 s on 4 vCPUs (AMD EPYC).", "r²SCAN single point, 74 runs: from 9 s (108 atoms, 2 k-points) to 45 s (180 atoms, 4 k-points) on 16 vCPUs, summing to 25 min.", "r²SCAN DFPT permittivity and Born charges with their ground state (36 atoms, 24 k-points, further k-points of its own for the field's response): 36 s on 16 vCPUs (AMD EPYC).", "phono3py and FourPhonon, phonon Boltzmann transport with three-phonon scattering and randomly sampled four-phonon processes, after a fit of force constants to given forces (36 atoms, 135 three-phonon q-points): 13 min on 16 vCPUs (AMD EPYC).", "Together these used 10 vCPU-hours."]}}